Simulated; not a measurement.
{"formula": "SrGa2As2O7", "space_group": "R32", "property": "point defect", "of": {"defect": "O vacancy", "site_is_one_of": [["O", "3b", 0, 0, 0.5], ["O", "18f", 0.0209, 0.4006, 0.9353]]}, "method": {"name": "DD-RSH-CAM supercell at one k-point, with the atoms held where r²SCAN left them after a search in PBEsol, and corrected for its size", "program": "VASP 6.6.1, with our DFT code for the band gap and the permittivities, and pydefect 0.10.1 for the correction", "known_error": "Seven anion vacancies' levels were 0.2 eV from measured ones on average."}, "notes": ["Charges from +2 to 0 were calculated, in a supercell of 48 atoms whose images lie 10.1 Å apart. There, at one mean-value k-point, away from Γ, VASP relaxed eight defect structures with PBEsol, and then, with r²SCAN, the best at each charge that the defect held. A relaxation stops, often at its first step in the second functional, once it is predicted to gain under 4 meV more in the first or 8 meV in the second, and that gain is counted. One that runs out of steps may have up to 50 meV left. The size correction (after Kumagai and Oba) uses a static permittivity of 5.5 to 11.3 by axis.", "The remaining notes are on the crystal's structure and ground state.", "The gap in r²SCAN is typically 20 to 30% too narrow, by our tests."], "caution": "Some of these results are doubtful; see the notes after them.", "structure": {"cell": {"a": 5.26, "c": 24.33}, "sites": [["Sr", "3a", 0, 0, 0], ["Ga", "6c", 0, 0, 0.4275], ["As", "6c", 0, 0, 0.231], ["O", "3b", 0, 0, 0.5], ["O", "18f", 0.0209, 0.4006, 0.9353]], "relaxed_in": "r²SCAN", "starting_structure": "a calculated one from the Open Quantum Materials Database"}, "values": {"host_band_gap_eV": 7.09, "stable_charges": [2, 0], "further_charges_may_be_stable": true, "transition_levels": [{"charges": "+2/0", "above_valence_band_eV": 2.22, "below_conduction_band_eV": 4.87}]}, "ground_state": {"method": "r²SCAN", "program": "our DFT code", "energy_above_hull_meV_per_atom": 10, "magnetic_order": "none"}, "notes_on_the_results": {"notes": ["The perfect crystal gains by a distortion that a defect or a carrier set off in another calculation, so it is probably unstable at 0 K, and these numbers are for the undistorted form.", "VASP then ran DD-RSH-CAM on three of the defect's structures and on the perfect cell, with the atoms held. Those are the states that were stable in r²SCAN or might become so, and the hybrid hasn't tested any other charge. The valence-band top is the perfect cell's highest level, moved by r²SCAN's step from its k-point to the true top, and the gap of 7.1 eV is DD-RSH-CAM's by our DFT code. DD-RSH-CAM's share of exact exchange falls from 100% at short range to 32% at long range, which is the inverse of the crystal's electronic permittivity, and is half way between at 0.4 Å.", "As the Fermi level rises through the gap, the defect's charge goes from +2 to 0. (+2/0) lies 2.22 eV above the valence-band top and 4.87 eV below the conduction-band bottom. It takes more than one electron at once (negative U), and there the charge +1 lies 0.29 eV higher. No negative state was found to be stable in the gap.", "Counting from the valence-band top, the study from r²SCAN's energies, in HSE06's gap of 5.4 eV, has (+2/0) at 0.99 eV. That puts (+2/0) 4.38 eV below HSE06's conduction-band bottom.", "At a charge of +2, its 2 nearest Ga (at first 1.76 Å away) move about 0.4 Å outwards. At a charge of 0, its 2 nearest Ga (at first 1.76 Å away) move about 0.5 Å inwards.", "At a charge of +1, DD-RSH-CAM leaves a force of 0.9 eV/Å, net of any in the perfect cell, on an atom of a localised state that misses being stable by 0.29 eV, so that state might gain up to some tenths of an eV by relaxing.", "It didn't settle on every site, so a lower one may have been missed. No run was made at a negative charge, since the search stops where PBEsol shows no level of the defect's own for more electrons, so such a state isn't ruled out.", "In the study in r²SCAN, the last hole at a charge of +2 is bound hardly more deeply, if at all, than one that traps itself in the perfect crystal, which gains 1.12 eV with its self-interaction avoided. So it may belong or pass to the host, and that charge may not be stable. In our tests on nine oxides of Zn, Cd or main-group metals, DD-RSH-CAM's gap was always wider than the measured one, by 0.7 eV on average. So this gap may be too wide, and levels may lie nearer one edge or both than is given."]}, "run_times": {"this_property": ["Our DFT code, r²SCAN DFPT permittivity and Born charges with their ground state (12 atoms, 49 k-points, further k-points of its own for the field's response): 23 s on 4 vCPUs (Intel Xeon 6975P-C).", "Our DFT code, RPA@r²SCAN dielectric matrix at one q-point with its ground state (12 atoms, 4 k-points, 811 empty bands, 150 eV screening cutoff): 16 s on 16 vCPUs (Intel Xeon).", "Our DFT code, DD-RSH-CAM single point (12 atoms, 36 k-points): 18 s on 16 vCPUs (AMD EPYC).", "Our DFT code, DD-RSH-CAM's screened stand-in single point with band energies (12 atoms, 36 k-points, bands at 2 k-points): 40 s on 16 vCPUs (AMD EPYC).", "Our DFT code, r²SCAN single point (12 atoms, 49 k-points): 8 s on 4 vCPUs (AMD EPYC).", "Our DFT code, HSE06 single point with band energies (12 atoms, 36 k-points, bands at 2 k-points): 37 s on 16 vCPUs (AMD EPYC).", "Our DFT code, r²SCAN single point with band energies (12 atoms, 108 k-points, bands at 4 k-points): 11 s on 4 vCPUs (AMD EPYC).", "Our DFT code, r²SCAN DFPT Γ-point phonons, permittivity and Born charges with their ground state (12 atoms, 49 k-points, further k-points of its own for the field's response): 16 s on 16 vCPUs (AMD EPYC).", "pydefect, finite-size charge corrections, 9 runs: 2 to 3 s each on 4 vCPUs (AMD EPYC), summing to 21 s.", "Its runs, timed or not, include those on the perfect crystal, and the semilocal search for the defect's structures."]}}